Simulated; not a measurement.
{"formula": "Co2MnSn", "space_group": "Fm-3m", "property": "relaxed structure and ground state", "method": {"name": "PBEsol", "program": "VASP 6.6.1", "in_general": "The crystal is relaxed with density functional theory in VASP, a plane-wave PAW code, using PBEsol, a GGA functional, with spin. DFT starts from a learned potential's guess (PET-MAD or PET-OMat) where that lies near the starting structure, and from the starting structure too where the guess goes far. A few collinear magnetic orders are tried wherever a moment survives, and the relaxation keeps the starting symmetry unless such an order lowers it. All this is at 0 K, for perfectly ordered crystals, without zero-point energy, spin–orbit coupling, a Hubbard U or long-range dispersion forces. VASP gives the energies, forces and stresses, and our own optimiser moves the atoms and the cell, with the stress corrected for the finite cutoff."}, "values": {"volume_Å3_per_atom": 12.84, "density_g_per_cm3": 9.43, "formation_energy_eV_per_atom": -0.083, "band_gap_eV": 0.0, "magnetic_order": "ferromagnetic", "net_spin_moment_μB_per_formula_unit": 5.02, "largest_atomic_spin_moment_μB": 3.07}, "structure": {"cell": {"a": 5.9}, "sites": [["Co", "8c", 0.25, 0.25, 0.25], ["Mn", "4a", 0, 0, 0], ["Sn", "4b", 0.5, 0.5, 0.5]], "relaxed_in": "PBEsol", "starting_structure": "a measured one from the Crystallography Open Database", "before_relaxation": {"space_group": "Fm-3m", "cell": {"a": 6.01}, "sites": [["Co", "8c", 0.25, 0.25, 0.25], ["Mn", "4a", 0, 0, 0], ["Sn", "4b", 0.5, 0.5, 0.5]]}}, "measured": ["Measured at an unlisted temperature: a = 6.010 Å (Monatshefte für Chemie 107, 977, 1976; COD 1525316). The relaxed volume is 5.4% smaller."], "notes_on_the_results": {"notes": ["Relaxed Co₂MnSn: space group Fm-3m, 4 atoms in the primitive cell, 12.84 Å³ per atom, 9.43 g/cm³", "Neighbours: Co has 4 Mn at 2.55 Å, 4 Sn at 2.55 Å and 6 Co at 2.95 Å. Mn has 8 Co at 2.55 Å and 6 Sn at 2.95 Å. Sn has 8 Co at 2.55 Å and 6 Mn at 2.95 Å.", "Formation energy: −0.083 eV per atom, from ferromagnetic hcp Co (space group P6_3/mmc), α-Mn (space group I-43m, taken as ferrimagnetic, unlike the real metal) and white Sn (space group I4_1/amd; PBEsol puts this form 30 meV per atom lower than grey Sn).", "Magnetism: ferromagnetic, with a net moment of 5.02 μB per formula unit (μ₀M = 1.138 T). The moments within atomic spheres, whose radii are about 0.4 of each atom's shortest bond and so grow with it, are Co 1.00, Mn 3.07, Sn −0.04 μB.", "This is the lowest state found from eight collinear starts. On the structure relaxed from parallel spins, rougher runs with fewer k-points give the states these energies in meV per Co or Mn atom, by the share of Mn–Mn pairs that are opposed: parallel, 0; half at 4.17 Å and 2/3 at 5.90 Å, +105; half at 4.17 Å and all at 5.90 Å, +120; 2/3 at 4.17 Å and none at 5.90 Å, +125. With each relaxed and with the full k-points, the best other state of this shape lies 121 meV per Co or Mn atom higher. One opposed order ends in a cell of another shape, which differs from this one by a strain of up to 10%, and lies 97 meV per Co or Mn atom above this state. That isn't a coupling of the spins, and isn't counted as one. An order that turns over less often, as with two layers up and two down, or unevenly, as with one spin in four, lies closer to parallel spins, at +105 meV per Co or Mn atom in the rougher runs, but isn't counted as the best other state. The list leaves out further states, from +138 up.", "Band gap (PBEsol): none, so it is a metal. The density of states at the Fermi level, averaged over about 0.1 eV, is 0.31 per eV per atom. Its spin polarisation is 85%, in favour of the majority spin. It isn't a half-metal: the minority spin has a gap of 0.32 eV, but the Fermi level lies 0.12 eV below it."]}, "run_times": {"this_calculation": ["VASP, PBEsol single point, 11 runs (spin-polarised): from 9 s (4 atoms, 5×5×5 k-mesh, light settings) to 2.7 min (8 atoms, 500 k-points) on 16 vCPUs, summing to 12 min.", "VASP, PBEsol single point (16 atoms, 108 k-points, spin-polarised, light settings): 2.6 min on 32 vCPUs (Intel Xeon).", "The learned potential PET-OMat, finite-difference Hessian to precondition DFT's relaxation, 8 runs: from 10 s (4 atoms) to 15 s (8 atoms) on 4 vCPUs (AMD EPYC), summing to 97 s.", "VASP, PBEsol relaxation, 8 runs (spin-polarised): from 79 s (4 atoms, 7×7×7 k-mesh, 3 steps) to 25 min (8 atoms, 245 k-points, 9 steps) on 16 vCPUs, summing to 59 min.", "VASP, PBEsol single point with band energies (4 atoms, 13×13×13 k-mesh, bands at 109 k-points, spin-polarised): 68 s on 16 vCPUs (Intel Xeon).", "Together these used 21 vCPU-hours."]}}